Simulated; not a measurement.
{"formula": "Rb4PdP2S8", "space_group": "P-1", "property": "electric field gradients and quadrupole couplings", "method": {"name": "r²SCAN+rVV10", "program": "dft", "known_error": "In our tests on 74 crystals, 83 quadrupole couplings of various elements lay typically 10% from the measured ones, and within 25% four times in five, though small ones can be far off."}, "notes": ["The gradients are for atoms at rest. Vzz is the tensor's principal value of largest size. A coupling is the size of eQVzz/h, for the isotope's tabulated quadrupole moment Q (Stone, IAEA, INDC(NDS)-0833, 2021). A site's number counts its element's sites in the structure's order.", "The remaining notes are on the crystal's structure and ground state.", "The gap in r²SCAN+rVV10 is typically 20 to 30% too narrow, by our tests."], "caution": "Some of these results are doubtful; see the notes after them.", "values": {"sites": {"Rb1": {"Vzz_1e21_V_per_m2": 3.3, "asymmetry": 0.63, "Vzz_axis": "at 73° to its shortest bond (to S)", "isotope": "87Rb", "quadrupole_coupling_size_MHz": 10.6, "highest_NQR_line_MHz": 5.67}, "Rb2": {"Vzz_1e21_V_per_m2": 2.79, "asymmetry": 0.72, "Vzz_axis": "at 70° to its shortest bond (to S)", "isotope": "87Rb", "quadrupole_coupling_size_MHz": 9.01, "highest_NQR_line_MHz": 4.88}, "Pd": {"Vzz_1e21_V_per_m2": null}, "P": {"Vzz_1e21_V_per_m2": 2.64, "asymmetry": 0.83}, "S1": {"Vzz_1e21_V_per_m2": -16.6, "asymmetry": 0.83, "isotope": "33S", "quadrupole_coupling_size_MHz": 27.8, "highest_NQR_line_MHz": 15.4}, "S2": {"Vzz_1e21_V_per_m2": 19.0, "asymmetry": 0.24, "isotope": "33S", "quadrupole_coupling_size_MHz": 32.0, "highest_NQR_line_MHz": 16.1}, "S3": {"Vzz_1e21_V_per_m2": 18.0, "asymmetry": 0.2, "isotope": "33S", "quadrupole_coupling_size_MHz": 30.2, "highest_NQR_line_MHz": 15.2}, "S4": {"Vzz_1e21_V_per_m2": -16.3, "asymmetry": 0.79, "isotope": "33S", "quadrupole_coupling_size_MHz": 27.4, "highest_NQR_line_MHz": 15.1}}}, "structure": {"cell": {"a": 6.633, "b": 7.009, "c": 9.164, "alpha": 88.41, "beta": 75.22, "gamma": 82.86}, "sites": [["Rb", "2i", 0.2858, 0.7621, 0.4904], ["Rb", "2i", 0.2986, 0.309, 0.1239], ["Pd", "1a", 0, 0, 0], ["P", "2i", 0.1593, 0.2626, 0.728], ["S", "2i", 0.1448, 0.7985, 0.1651], ["S", "2i", 0.2264, 0.5089, 0.8005], ["S", "2i", 0.2155, 0.2518, 0.5019], ["S", "2i", 0.313, 0.0243, 0.8149]], "relaxed_in": "r²SCAN+rVV10", "starting_structure": "a calculated one from the Open Quantum Materials Database"}, "ground_state": {"method": "r²SCAN+rVV10", "program": "dft", "energy_above_hull_meV_per_atom": 0, "magnetic_order": "none"}, "notes_on_the_results": {"notes": ["In 10²¹ V/m², Vzz comes out as −9.69 (asymmetry 0.04) at Pd. That isn't given as a value, since it's what is left of large parts that cancel, on which our codes have disagreed.", "Where the asymmetry is near 1, Vzz's sign and axis say little."]}, "run_times": {"this_property": ["r²SCAN+rVV10 single point with electric field gradients (15 atoms, 112 k-points): 21 s on 16 vCPUs (Intel Xeon)."]}}